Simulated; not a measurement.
{"formula": "SiSe2", "space_group": "Ibam", "property": "point defect", "of": {"defect": "F on Se's site"}, "method": {"name": "DD-RSH-CAM supercell at one k-point, with the atoms relaxed from where r²SCAN+rVV10 left them after a search in PBEsol, and corrected for its size, with r²SCAN+rVV10's changes of energy in a larger supercell of 96 atoms", "program": "VASP 6.6.1, with our DFT code for the band gap and the permittivities, and pydefect 0.10.1 for the correction", "known_error": "Seventeen donors' levels were 0.19 eV from measured ones on average, but the six deeper than 0.1 eV were 0.4 off and the worst 1.7; those tests had no larger supercell and no relaxation in the hybrid."}, "notes": ["Charges from +1 to −1 were calculated, in a supercell of 48 atoms whose images lie 11.7 Å apart. There, at one mean-value k-point, away from Γ, VASP relaxed eleven defect structures with PBEsol, and then, with r²SCAN+rVV10, the best at each charge that the defect held. A relaxation stops, often at its first step in the second functional, once it is predicted to gain under 4 meV more in the first or 8 meV in the second, and that gain is counted. One that runs out of steps may have up to 50 meV left. The size correction (after Kumagai and Oba) uses a static permittivity of 4.3 to 9.2 by axis.", "Only the nearest neighbours are listed, so longer bonds may be left out.", "The remaining notes are on the crystal's structure and ground state.", "A real form can lie above another if it is made at high pressure or temperature. DFT can also misrank two forms, as r²SCAN puts rutile above anatase, and hcp Co above bcc.", "The gap in r²SCAN+rVV10 is typically 20 to 30% too narrow, by our tests."], "caution": "Some of these results are doubtful; see the notes after them.", "structure": {"cell": {"a": 5.999, "b": 9.57, "c": 5.849}, "sites": [["Si", "4a", 0, 0, 0.25], ["Se", "8j", 0.2146, 0.1244, 0]], "relaxed_in": "r²SCAN+rVV10", "starting_structure": "a measured one from the Crystallography Open Database"}, "values": {"host_band_gap_eV": 3.47, "stable_charges": [1, 0, -1], "transition_levels": [{"charges": "+1/0", "above_valence_band_eV": 1.67, "below_conduction_band_eV": 1.81}, {"charges": "0/-1", "above_valence_band_eV": 2.38, "below_conduction_band_eV": 1.1}]}, "ground_state": {"method": "r²SCAN+rVV10", "program": "our DFT code", "energy_above_hull_meV_per_atom": 15, "magnetic_order": "none"}, "notes_on_the_results": {"notes": ["VASP then relaxed the perfect cell and three of the defect's structures in DD-RSH-CAM, on the same lattice but without dispersion forces. The perfect cell's atoms moved by up to 0.04 Å, which gained 0.33 eV, and the defect's structures were given the same moves beforehand. The valence-band top is the perfect cell's highest level, moved by r²SCAN's step from its k-point to the true top. The gap of 3.47 eV is DD-RSH-CAM's by our DFT code on r²SCAN's structure, plus the 0.18 eV by which relaxing widened it at the cell's k-point. DD-RSH-CAM's share of exact exchange falls from 100% at short range to 21% at long range, which is the inverse of the crystal's electronic permittivity, and is half way between at 0.4 Å.", "With r²SCAN+rVV10, VASP also relaxed the states that are stable or nearly so in a larger supercell, of 96 atoms whose images lie 15.1 Å apart, and corrected them likewise. That changed their energies by −0.05 eV at +1, −0.01 eV at 0 and −0.04 eV at −1. DD-RSH-CAM wasn't run in that cell, and its energies at those charges are given the same changes.", "As the Fermi level rises through the gap, the defect's charge goes from +1 to 0, then −1. (+1/0) lies 1.67 eV above the valence-band top and 1.81 eV below the conduction-band bottom. (0/−1) lies 2.38 eV above the valence-band top and 1.10 eV below the conduction-band bottom.", "Counting from the valence-band top, the study from r²SCAN+rVV10's energies, in HSE06's gap of 2.6 eV, has (+1/0) at 1.14 eV; (0/−1) at 1.81 eV. That puts (+1/0) 1.48 eV and (0/−1) 0.81 eV below HSE06's conduction-band bottom.", "At a charge of +1, it has 1 Si at 1.57 Å, where Se had 2 Si at 2.26 Å (of which 1 Si is now 3.44 Å away), and lies 0.6 Å off the site, and one Si atom has moved 1.5 Å away from the defect's site. At a charge of 0, with one unpaired electron and 49% of the atoms' spin on one Si, it has 1 Si at 1.58 Å, where Se had 2 Si at 2.26 Å (of which 1 Si is now 2.89 Å away), and lies 1.1 Å off the site. At a charge of −1, it has 1 Si at 1.58 Å, where Se had 2 Si at 2.26 Å (of which 1 Si is now 2.92 Å away), and lies 1.3 Å off the site, and one Si atom has moved 0.9 Å towards the defect's site.", "The defect's own relaxation in DD-RSH-CAM gained 0.03 eV at +1, 0.02 eV at 0 and 0.02 eV at −1.", "At a charge of +1 the defect can capture an electron from the conduction-band bottom, which frees 1.81 eV. Its luminescence isn't settled, since a carrier has a wide orbital, which in so small a cell gains too much by exchange with itself, so these numbers are only for information. The atoms then rearrange, by 16.1 amu^½ Å in mass-weighted distance, and give 1.15 eV to phonons, so the emission peaks at 0.66 eV. Of that relaxation, 0.06 eV is the correction for the cell's size, mostly for the ions' polarisation beyond it. The motion and its forces are only those within the cell. An atom moves by 1.5 Å or more, so that distance is too long if a like site lies nearer. By the forces that set off that motion, the phonons' mean energy is 18 meV, and so the Huang–Rhys factor is 64. That makes the band 0.34 eV wide at half its height in the cold, and 0.58 eV at 300 K. The two states' parabolas cross 0.10 eV up, which is the classical barrier to capture without light. Any error in DD-RSH-CAM's gap passes into these energies.", "At a charge of −1 at least one starting structure didn't settle, or rearranged the whole cell, and is left out.", "The remaining notes are on the crystal's structure and ground state.", "The crystal lies 15 meV per atom above another structure of this formula, one built by analogy with a form of SiS₂, in space group P2_1/c, whose strongest bonds, judged by their lengths, form layers."]}, "run_times": {"this_property": ["Our DFT code, r²SCAN DFPT permittivity and Born charges with their ground state (6 atoms, 5×5×5 k-mesh, further k-points of its own for the field's response): 10 s on 16 vCPUs (AMD EPYC).", "Our DFT code, RPA@r²SCAN dielectric matrix at one q-point with its ground state (6 atoms, 4 k-points, 700 empty bands, 150 eV screening cutoff): 10 s on 16 vCPUs (Intel Xeon).", "Our DFT code, DD-RSH-CAM single point (6 atoms, 4×4×4 k-mesh): 27 s on 16 vCPUs (AMD EPYC).", "Our DFT code, DD-RSH-CAM's screened stand-in single point with band energies (6 atoms, 4×4×4 k-mesh, bands at 2 k-points): 27 s on 16 vCPUs (Intel Xeon).", "Our DFT code, r²SCAN single point, 2 runs (6 atoms): 4 s (72 k-points) and 8 s (245 k-points) on 4 vCPUs (Intel Xeon 6975P-C).", "Our DFT code, r²SCAN single point with band energies, 3 runs (6 atoms): from 4 s (5×5×5 k-mesh, bands at 4 k-points) to 15 s (72 k-points, bands at 78 k-points) on 4 vCPUs, summing to 25 s.", "Our DFT code, HSE06 single point with band energies (6 atoms, 4×4×4 k-mesh, bands at 2 k-points): 30 s on 16 vCPUs (Intel Xeon).", "Our DFT code, r²SCAN DFPT Γ-point phonons, permittivity and Born charges with their ground state (6 atoms, 5×5×5 k-mesh, further k-points of its own for the field's response): 60 s on 4 vCPUs (Intel Xeon Platinum 8488C).", "pydefect, finite-size charge corrections, 15 runs: 2 to 3 s each on 4 vCPUs, summing to 31 s.", "Its runs, timed or not, include those on the perfect crystal, and the semilocal search for the defect's structures."]}}